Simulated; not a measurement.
{"formula": "Sc12Cu5Sn", "space_group": "Immm", "property": "orbital make-up of the electronic states", "method": {"name": "r²SCAN, with Löwdin's projections of the states", "program": "our DFT code", "known_error": "In our tests on 61 crystals, our DFT code and VASP agreed within 0.05 eV on a centre and 1 point on a share nine times in ten, but another choice of orbitals often changes a share by 10 to 60% of itself, and typically moves a centre by 0.1 eV, or by 0.3 for an early metal's d and 0.7 for a metal's p."}, "notes": ["Our DFT code projects the states on free atoms' orbitals, made orthogonal by Löwdin's method, and our own script averages over energy, so counts and shares are approximate.", "A shell's centre is the mean energy of the middle 80% of its filled states, over all its element's atoms, and its marks are the means around their 10% and 90% points. Its count includes its share of the bonds, so a formally empty shell has one too.", "Energies are from the Fermi level, and states are counted down to −12 eV, or −17 for Sc 3d, Sn 5s and Sn 5p. A shell may have gaps between its marks, so its centre is a mean and needn't be a level. Weight in a distant band can pull a mark far out, and the centre too.", "Densities of states are of both spins, and are converged to about 5%, except beside narrow peaks and in dips. Those at the Fermi level are averaged over about 0.1 eV, so beside a steep edge they take in its tail.", "The rest of the states lies in shells that aren't named, such as most elements' outer s, or in no orbital, as between the atoms. Most metals' empty p shells aren't projected on, so their neighbours' counts and shares take in part of that weight.", "The d shell of Sc is wide enough to take in part of the neighbours' states, so its weight in the filled states and at the Fermi level can be too high.", "These states are calculated without spin–orbit coupling, which would split Sn 5p."], "caution": "The crystal's structure or ground state is in some doubt; see the notes after the results.", "structure": {"cell": {"a": 8.874, "b": 8.925, "c": 9.344}, "sites": [["Sc", "8l", 0, 0.2933, 0.3182], ["Sc", "8m", 0.1998, 0, 0.2237], ["Sc", "8n", 0.1807, 0.2821, 0], ["Cu", "2a", 0, 0, 0], ["Cu", "4e", 0.3626, 0, 0], ["Cu", "4j", 0.5, 0, 0.3717], ["Sn", "2c", 0.5, 0.5, 0]], "relaxed_in": "r²SCAN", "starting_structure": "a calculated one from the Alexandria database"}, "values": {"filled_shells": {"Sc 3d": {"electrons_per_atom": 1.9, "centre_eV": -1.34, "lower_mark_eV": -3.8, "upper_mark_eV": -0.2}, "Cu 3d": {"electrons_per_atom": 9.6, "centre_eV": -3.63, "lower_mark_eV": -4.2, "upper_mark_eV": -3.0}, "Sn 5s": {"electrons_per_atom": 1.4, "centre_eV": -7.97, "lower_mark_eV": -8.2, "upper_mark_eV": -5.1}, "Sn 5p": {"electrons_per_atom": 3.6, "centre_eV": -2.58, "lower_mark_eV": -4.1, "upper_mark_eV": -1.0}}, "states_at_the_fermi_level_per_eV_per_atom": 0.62, "mean_states_per_eV_per_atom_in_ranges_from_the_fermi_level": {"−1.5 to 0 eV": 0.81, "−0.3 to 0 eV": 0.84, "0 to 0.3 eV": 0.78, "0 to 1.5 eV": 1.28}, "shares_at_the_fermi_level_percent": {"Sc 3d": 75, "Cu 3d": 4, "Sn 5p": 1, "the rest": 20}, "states_at_the_fermi_level_per_eV_per_atom_of_its_element": {"Sc 3d": 0.7, "Cu 3d": 0.093, "Sn 5s": 0.012, "Sn 5p": 0.12}}, "ground_state": {"method": "r²SCAN", "program": "our DFT code", "energy_above_hull_meV_per_atom": 27, "magnetic_order": "ferromagnetic", "kind_of_order_is_decided_in_this_method": false}, "notes_on_the_results": {"notes": ["Within 1.5 eV of the Fermi level the density of states, per eV and atom and averaged over about 0.1 eV, is highest (1.59) at +0.75 eV. Within 1.5 eV of the Fermi level it is lowest (0.50) at the lower end of that range.", "The remaining notes are on the crystal's structure and ground state.", "The magnetic order is undecided, since the lowest states are too close to rank with confidence. DFT often gives a metal weak moments that the real one lacks, so this one's may not be real."]}, "run_times": {"this_property": ["Our DFT code, r²SCAN single point with density of states (18 atoms, 6×6×6 k-mesh, 11×11×11 k-mesh for the density of states, spin-polarised): 2.9 min on 16 vCPUs (AMD EPYC)."]}}